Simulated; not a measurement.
{"formula": "SrAu2Sb2", "space_group": "P4/nmm", "property": "electric field gradients and quadrupole couplings", "method": {"name": "r²SCAN+rVV10", "program": "dft", "known_error": "These runs use's own PAW data, which differ from the ground state's."}, "notes": ["The gradients are for atoms at rest. Vzz is the tensor's principal value of largest size. A coupling is the size of eQVzz/h, for the isotope's tabulated quadrupole moment Q (Stone, IAEA, INDC(NDS)-0833, 2021). A site's number counts its element's sites in the structure's order.", "Spin–orbit coupling is left out, which can move the gradients at and beside Au and Sb. In our tests it moved some heavy elements' by next to nothing, and Bi's in Bi₂Se₃ by over half."], "caution": "Some of these results are doubtful; see the notes after them.", "structure": {"origin_choice": 2, "cell": {"a": 4.757, "c": 11.259}, "sites": [["Sr", "2c", 0.25, 0.25, 0.2343], ["Au", "2a", 0.75, 0.25, 0], ["Au", "2c", 0.25, 0.25, 0.6365], ["Sb", "2b", 0.75, 0.25, 0.5], ["Sb", "2c", 0.25, 0.25, 0.8706]], "relaxed_in": "r²SCAN+rVV10", "starting_structure": "a guess, made by putting other elements into another crystal's structure, and relaxing or resizing it with learned potentials"}, "values": {"sites": {"Sr": {"Vzz_1e21_V_per_m2": 0.79, "asymmetry": 0.0, "isotope": "87Sr", "quadrupole_coupling_size_MHz": 5.79, "highest_NQR_line_MHz": 0.966}, "Au1": {"Vzz_1e21_V_per_m2": -9.14, "asymmetry": 0.0, "Vzz_axis": "along c", "isotope": "197Au", "quadrupole_coupling_size_MHz": 121, "highest_NQR_line_MHz": 60.4}, "Au2": {"Vzz_1e21_V_per_m2": -12.2, "asymmetry": 0.0, "Vzz_axis": "along c (towards a neighbouring Sb)", "isotope": "197Au", "quadrupole_coupling_size_MHz": 161, "highest_NQR_line_MHz": 80.6}, "Sb1": {"Vzz_1e21_V_per_m2": -21.5, "asymmetry": 0.0, "isotope": "121Sb", "quadrupole_coupling_size_MHz": 283, "highest_NQR_line_MHz": 84.8}, "Sb2": {"Vzz_1e21_V_per_m2": null}}}, "ground_state": {"method": "r²SCAN+rVV10", "program": "dft", "energy_above_hull_meV_per_atom": 59, "magnetic_order": "none"}, "notes_on_the_results": {"notes": ["In 10²¹ V/m², Vzz comes out as −0.26 (asymmetry 0.00) at Sb2. That isn't given as a value, since it changes much with the k-points.", "By Löwdin's projections in the DFT code, Au1's d orbitals hold 9.70 electrons, and dxy + dx²−y² − (dxz + dyz)/2 − dz² is +0.02, with z along the axis of Vzz; Au2's d orbitals hold 9.64 electrons, and dxy + dx²−y² − (dxz + dyz)/2 − dz² is +0.01, with z along the axis of Vzz. These counts move charge from anions to cations, so they compare only between sites with like neighbours, and to about 0.03 electron. A positive imbalance makes Vzz more positive, but uneven p orbitals, which aren't counted, often outweigh it.", "The gradient at Au1 and Au2 is less sure than the known error says. Those of linear gold(I) were 11 to 38% too small, and those of square-planar gold(III) up to 1.9 mm/s off, most of all where the measured one is near zero.", "At Sr and Sb1, a coarser mesh of k-points may change the gradient by up to a quarter, or by 0.04 × 10²¹ V/m² where it is small.", "The remaining notes are on the crystal's structure and ground state.", "Another structure of this formula, one built by analogy in space group P2_1/m, lies 15 meV per atom below the crystal."]}, "run_times": {"this_property": ["r²SCAN+rVV10 single point with electric field gradients (10 atoms, 1,440 k-points): 82 s on 4 vCPUs (Intel Xeon).", "r²SCAN+rVV10 single point with electric field gradients on a coarser k-mesh as a check (10 atoms, 726 k-points): 70 s on 4 vCPUs (Intel Xeon).", "r²SCAN+rVV10 single point (10 atoms, 384 k-points): 29 s on 4 vCPUs (AMD EPYC).", "Together these used 12 vCPU-minutes."]}}